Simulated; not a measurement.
{"formula": "Ca4Pd2PtAg", "space_group": "R-3m", "property": "Bader charges", "method": {"name": "r²SCAN, with Bader's analysis of the density", "program": "our DFT code", "known_error": "In our tests on over 100 crystals, our DFT code's and VASP's mean charges of an element differed by 0.01 e in the median, and by about 0.3 e at most, in perchlorates, where our DFT code's match a calculation with all the electrons."}, "notes": ["A Bader charge is not an oxidation state: in a salt it's usually smaller, and in an alloy it also counts how the atoms share the space.", "Our own script averages the atoms' charges, and gives any maximum of the density on a bond between two like atoms of a non-metal or metalloid to those atoms.", "Electrons between the atoms, as in an electride, count as an atom's unless the density has a maximum there.", "The values leave out spin–orbit coupling."], "values": {"mean_charges_e": {"Ca": 1.35, "Pd": -1.33, "Pt": -1.73, "Ag": -0.99}, "mean_basin_volumes_Å3": {"Ca": 13.6, "Pd": 30.2, "Pt": 32.9, "Ag": 29.4}}, "structure": {"cell": {"a": 5.001, "c": 24.52}, "sites": [["Ca", "6c", 0, 0, 0.1206], ["Ca", "6c", 0, 0, 0.3707], ["Pd", "6c", 0, 0, 0.2464], ["Pt", "3a", 0, 0, 0], ["Ag", "3b", 0, 0, 0.5]], "relaxed_in": "r²SCAN", "starting_structure": "a calculated one from the Alexandria database"}, "ground_state": {"method": "r²SCAN", "program": "our DFT code", "energy_above_hull_meV_per_atom": 30, "magnetic_order": "none"}, "run_times": {"this_property": ["Our DFT code, r²SCAN single point with Bader charges (8 atoms, 500 k-points): 19 s on 4 vCPUs (AMD EPYC)."]}}